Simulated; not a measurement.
{"property": "adsorption energy", "adsorbate": "SiH2(NEt2)2", "adsorbate_name": "bis(diethylamino)silane", "adsorbate_formula": "C8H22N2Si", "surface": "a free monolayer of MoS₂", "series": ["Adsorption of the disubstituted silanes, SiH2X2, on a free monolayer of MoS₂, changing the group X", "Adsorption of SiH2(NEt2)2 on layered materials, changing the material"], "definition": "The energy of the slab with one adsorbate, less those of the relaxed clean slab and the free adsorbate, so that a negative one means binding. It has no zero-point, thermal or spin–orbit term.", "method": "Plane-wave PAW DFT, with a dipole correction and Gaussian smearing of 0.01 eV, extrapolated to none. r²SCAN+rVV10 relaxed the slabs at a cutoff of 570 eV with a shifted 2×2 mesh. rev-vdW-DF2, RPBE-D3, HSE06-D3 and ωB97M-V are self-consistent single points on those structures, at 510 eV (570 for ωB97M-V). D3 is the dftd3 library's, with zero damping for RPBE and Becke–Johnson damping for HSE06. The free adsorbate is in a box, at Γ, relaxed from a conformer that the learned potential OrbMol chose. The DFT code's cutoffs are the middle of a smooth edge, and its single points have its search for lower electronic states. The slab's runs have no spin, and that with the adsorbate was tested for a magnetic state.", "slab": "The sheet has the bulk crystal's lattice, and one atom is held so that it can't drift. Its cell has 32 S and 16 Mo, and one adsorbate on one side, which is 0.72 per nm².", "search": "The learned potential PET-MAD with D3 and another learned potential proposed poses from 240 starts and 48 further moves. DFT took a few steps in 10 trials, and went on to relax 4. The search was for the whole molecule, and didn't look for its reactions, whose products may lie much lower. Starts were put in contact, so a barrier may lie between the gas and a structure here.", "known_errors": "Against 9 measured energies of hydrocarbons, N₂ and CO on graphite or graphene, r²SCAN+rVV10 passed our check. It missed them by 0.01 eV on average (3% of their mean), and changes between like cases by 0.02 eV (7%). The other methods' errors in the energies were 6% in rev-vdW-DF2 and 6% in RPBE-D3. None of those adsorbates had Si, so this case counts as unchecked. In 76 adsorptions of molecules on silicon and, less often, its oxide and nitride, mostly weak ones, the mean differences from our values corrected to CCSD(T) were 8% (0.05 eV) for r²SCAN+rVV10, 10% for rev-vdW-DF2, 12% for ωB97M-V, 15% for RPBE-D3 and 17% for HSE06-D3. In 70 random cases, two searches that were at least as thorough as this one differed by over 0.05 eV in five (by up to 1.2 eV, or about 50%), and in a sixth only one of them found a minimum with the molecule whole. So a lower structure is missed in a few per cent or more. In 25 cases, 1.3 to 2 times the area moved the energy by 0.02 eV on average (1%), and 0.19 at most. In 27 cases on nine crystalline faces, a slab half as thick again moved it by 0.01 eV on average (1%) and 0.08 at most, but on rutile TiO₂(110) the thickness moved it by up to 0.3 eV (12%).", "adsorption_energy_eV": {"r²SCAN+rVV10": -0.68, "rev-vdW-DF2": -0.68, "RPBE-D3": -0.77, "HSE06-D3": -0.97, "ωB97M-V": -0.83}, "agreement": "The 5 functionals agree on the sign. They span 0.29 eV, or 43% of r²SCAN+rVV10's value.", "log10_of_the_desorption_rate_per_s": {"about": "Only an estimate, which takes the binding energy for the barrier. Its prefactor of 1e16 per second is assumed, and could be off by two or three powers of ten. Each 0.1 eV of error in the energy is about another, and r²SCAN+rVV10 mostly binds too strongly, so the true rate is probably higher, and may lie outside the range. A reaction may come first.", "150 °C": {"r²SCAN+rVV10": 8, "range_over_the_functionals": [4, 8]}, "300 °C": {"r²SCAN+rVV10": 10, "range_over_the_functionals": [7, 10]}}, "in_r²SCAN+rVV10": {"geometry": {"about": "A bond here is a distance within 0.4 Å of the sum of two covalent radii, or 0.3 Å with H.", "binding": "No atom of it is within bonding distance of the surface, and it has no ordinary hydrogen bond.", "pair_that_comes_nearest_to_a_bond_ang": {"adsorbate H to surface S": 2.77}, "height_of_its_lowest_C_over_the_outermost_S_ang": 3.22, "largest_move_in_the_slab_but_for_H_ang": {"S": 0.01}, "shortest_distance_to_its_periodic_images_ang": 4.55}, "parts_of_the_energy_eV": {"straining_the_slab": 0.0, "straining_the_adsorbate": 0.07, "between_its_periodic_images_without_the_slab": -0.01, "joining_the_two_in_those_shapes": -0.74}, "rVV10's_term_within_the_whole_eV": -0.59, "bader_charges_e": {"net_on_the_adsorbate's_atoms": 0.02}, "dipole_of_the_free_adsorbate_debye": 1.08, "shift_of_the_vacuum_level_on_adsorption_eV": 0.11, "structure": {"about": "In Å, from the slab's nearest atom, with z along the outward normal.", "cell_ang": [[12.693, 0.0, 0.0], [-6.346, 10.992, 0.0], [0.0, 0.0, 27.0]], "adsorbate": ["Si -3.23 -0.09 5.12", "H -3.19 1.01 6.12", "H -3.50 -1.40 5.75", "C -6.86 -0.73 3.62", "C -5.36 -0.99 3.54", "N -4.54 0.11 4.02", "C -4.61 1.33 3.22", "C -5.43 2.45 3.84", "H -7.17 -0.53 4.64", "H -7.15 0.12 3.00", "H -7.41 -1.60 3.25", "H -5.12 -1.88 4.14", "H -5.10 -1.23 2.50", "H -3.59 1.69 3.02", "H -5.02 1.07 2.24", "H -5.01 2.74 4.81", "H -6.46 2.13 4.01", "H -5.43 3.33 3.20", "C -0.37 1.89 3.47", "C -0.67 0.97 4.65", "N -1.68 -0.04 4.38", "C -1.41 -0.97 3.30", "C -0.09 -1.72 3.43", "H -1.28 2.40 3.14", "H 0.02 1.33 2.62", "H 0.37 2.64 3.75", "H 0.27 0.49 4.98", "H -1.01 1.56 5.50", "H -2.23 -1.70 3.27", "H -1.44 -0.46 2.32", "H 0.76 -1.05 3.32", "H -0.02 -2.21 4.41", "H -0.01 -2.48 2.65"], "nearest_atoms_of_the_slab": ["S 0.00 0.00 0.00", "S -6.35 0.00 0.00", "S -4.77 2.75 -0.01", "S -3.18 0.00 0.01", "S -4.77 -2.75 0.00", "S -1.59 -2.75 0.01", "S 1.58 -2.75 0.00", "S -1.60 2.75 0.00", "S 1.58 2.75 0.00", "S -7.94 -2.75 0.01", "Mo -4.77 0.92 -1.55", "S -9.52 0.00 0.00"]}}, "orbital_levels_from_the_vacuum_eV": {"about": "A thin slab's edges differ from a thick crystal's, and may be those of either face. An empty level within 1.2 eV of the vacuum is left out.", "r²SCAN+rVV10": {"clean_slab_over_the_whole_zone": {"highest_filled": -6.16, "lowest_empty": -4.4}, "free_adsorbate": {"highest_filled": -4.99}, "clean_slab_on_the_mesh": {"highest_filled": -6.19, "lowest_empty": -4.34}, "with_the_adsorbate_on_the_mesh": {"highest_filled": -5.17, "lowest_empty": -4.45, "shares_of_those_on_the_adsorbate": [0.98, 0.0]}}, "HSE06": {"clean_slab_over_the_whole_zone": {"highest_filled": -6.38, "lowest_empty": -4.23}, "free_adsorbate": {"highest_filled": -5.65}, "clean_slab_on_the_mesh": {"highest_filled": -6.44, "lowest_empty": -4.16}, "with_the_adsorbate_on_the_mesh": {"highest_filled": -5.77, "lowest_empty": -4.36, "shares_of_those_on_the_adsorbate": [0.98, 0.0]}}}, "runs_below": "They are those on the slab with its adsorbate, and any that ran out of memory. The references' had like inputs, and are left out with their warnings. The first steps were stopped after six on purpose, which the DFT code can call a failure.", "run_times": ["relaxations with a learned potential, and not DFT (81 atoms): 44 s on one shared H100.", "search for poses with the learned potential PET-MAD-S 1.6.0 and D3 (81 atoms): 1,063 s on 16 vCPUs (AMD EPYC).", "r²SCAN+rVV10 first steps from several poses in the DFT code, 3 runs (81 atoms): 394 to 802 s each on 8 vCPUs (AMD EPYC).", "r²SCAN+rVV10 relaxation, 4 runs (81 atoms): 71 to 848 s each on 8 vCPUs (AMD EPYC).", "r²SCAN+rVV10 single point, 2 runs (81 atoms): 1,204 to 1,252 s each on 8 vCPUs (AMD EPYC).", "rev-vdW-DF2 and RPBE single points (81 atoms): 83 s on 8 vCPUs (AMD EPYC).", "HSE06 single point (81 atoms): 30 s on one H200.", "ωB97M-V single point (81 atoms): 54 s on one H200."]}